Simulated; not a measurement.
{"formula": "Sr2ScTaO6", "space_group": "P2_1/c", "property": "electric field gradients and quadrupole couplings", "method": {"name": "r²SCAN", "program": "dft", "known_error": "In our tests on 74 crystals, 83 quadrupole couplings of various elements lay typically 10% from the measured ones, and within 25% four times in five, though small ones can be far off."}, "notes": ["The gradients are for atoms at rest. Vzz is the tensor's principal value of largest size. A coupling is the size of eQVzz/h, for the isotope's tabulated quadrupole moment Q (Stone, IAEA, INDC(NDS)-0833, 2021). A site's number counts its element's sites in the structure's order.", "Spin–orbit coupling is left out, which can move the gradients at and beside Ta. In our tests it moved some heavy elements' by next to nothing, and Bi's in Bi₂Se₃ by over half.", "The remaining notes are on the crystal's structure and ground state.", "In a wide-gap oxide of Ti, V, Nb, Ta, Mo or W, the gap in r²SCAN is typically 0 to 15% below the measured edge of absorption, by our tests."], "caution": "Some of these results are doubtful; see the notes after them.", "values": {"sites": {"Sr": {"Vzz_1e21_V_per_m2": -3.84, "asymmetry": 0.54, "isotope": "87Sr", "quadrupole_coupling_size_MHz": 28.3, "highest_NQR_line_MHz": 4.61}, "Sc": {"Vzz_1e21_V_per_m2": 0.33, "asymmetry": 0.61, "Vzz_axis": "at 44° to its shortest bond (to O)", "isotope": "45Sc", "quadrupole_coupling_size_MHz": 1.77, "highest_NQR_line_MHz": 0.365}, "Ta": {"Vzz_1e21_V_per_m2": 2.0, "asymmetry": 0.64, "isotope": "181Ta", "quadrupole_coupling_size_MHz": 153, "highest_NQR_line_MHz": 31.4}, "O1": {"Vzz_1e21_V_per_m2": -0.57, "asymmetry": 0.51, "isotope": "17O", "quadrupole_coupling_size_MHz": 0.351, "highest_NQR_line_MHz": 0.101}, "O2": {"Vzz_1e21_V_per_m2": -0.55, "asymmetry": 0.96, "isotope": "17O", "quadrupole_coupling_size_MHz": 0.337, "highest_NQR_line_MHz": 0.09}, "O3": {"Vzz_1e21_V_per_m2": -0.58, "asymmetry": 0.83, "isotope": "17O", "quadrupole_coupling_size_MHz": 0.359, "highest_NQR_line_MHz": 0.098}}}, "structure": {"cell": {"a": 5.703, "b": 5.704, "c": 9.862, "beta": 125.28}, "sites": [["Sr", "4e", 0.2539, 0.0201, 0.7499], ["Sc", "2a", 0, 0, 0], ["Ta", "2d", 0.5, 0, 0.5], ["O", "4e", 0.197, 0.0098, 0.2569], ["O", "4e", 0.2619, 0.7173, 0.0309], ["O", "4e", 0.3153, 0.2299, 0.0316]], "relaxed_in": "r²SCAN", "starting_structure": "a calculated one from the Materials Project"}, "ground_state": {"method": "r²SCAN", "program": "dft", "energy_above_hull_meV_per_atom": 0, "magnetic_order": "none"}, "notes_on_the_results": {"notes": ["Where the asymmetry is near 1, Vzz's sign and axis say little."]}, "run_times": {"this_property": ["r²SCAN single point with electric field gradients (20 atoms, 150 k-points): 9 s on 16 vCPUs (AMD EPYC)."]}}